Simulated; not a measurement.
{"property": "adsorption energy", "adsorbate": "Ru(EtCp)2", "adsorbate_name": "bis(ethylcyclopentadienyl)ruthenium", "adsorbate_formula": "C14H18Ru", "surface": "a free monolayer of h-BN", "series": ["Adsorption of compounds of Ru on a free monolayer of h-BN, changing the ligands", "Adsorption of Ru(EtCp)2 on layered materials, changing the material"], "definition": "The energy of the slab with one adsorbate, less those of the relaxed clean slab and the free adsorbate, so that a negative one means binding. It has no zero-point, thermal or spin–orbit term.", "method": "Plane-wave PAW DFT, with a dipole correction and Gaussian smearing of 0.01 eV, extrapolated to none. r²SCAN+rVV10 relaxed the slabs at a cutoff of 570 eV with the Γ point. rev-vdW-DF2, RPBE-D3, HSE06-D3 and ωB97M-V are self-consistent single points on those structures, at 510 eV (570 for ωB97M-V). D3 is the dftd3 library's, with zero damping for RPBE and Becke–Johnson damping for HSE06. The free adsorbate is in a box, at Γ, relaxed from a conformer that the learned potential OrbMol chose. The DFT code's cutoffs are the middle of a smooth edge, and its single points have its search for lower electronic states. The slab's runs have no spin, and that with the adsorbate was tested for a magnetic state.", "slab": "The sheet has the bulk crystal's lattice, and one atom is held so that it can't drift. Its cell has 25 B and 25 N, and one adsorbate on one side, which is 0.74 per nm².", "search": "The learned potential PET-MAD with D3 and another learned potential proposed poses from 240 starts and 48 further moves. DFT took a few steps in 14 trials, and went on to relax 4. The search was for the whole molecule, and didn't look for its reactions, whose products may lie much lower. A further search with PET-MAD, from 80 more starts, let the molecule's ligands slip on its metal, and DFT's trials include its best whole poses. Starts were put in contact, so a barrier may lie between the gas and a structure here.", "known_errors": "Against 9 measured energies of hydrocarbons, N₂ and CO on graphite or graphene, r²SCAN+rVV10 passed our check. It missed them by 0.01 eV on average (3% of their mean), and changes between like cases by 0.02 eV (7%). The other methods' errors in the energies were 6% in rev-vdW-DF2 and 6% in RPBE-D3. None of those adsorbates had Ru, so this case counts as unchecked. In 76 adsorptions of molecules on silicon and, less often, its oxide and nitride, mostly weak ones, the mean differences from our values corrected to CCSD(T) were 8% (0.05 eV) for r²SCAN+rVV10, 10% for rev-vdW-DF2, 12% for ωB97M-V, 15% for RPBE-D3 and 17% for HSE06-D3. In 70 random cases, two searches that were at least as thorough as this one differed by over 0.05 eV in five (by up to 1.2 eV, or about 50%), and in a sixth only one of them found a minimum with the molecule whole. So a lower structure is missed in a few per cent or more. In 25 cases, 1.3 to 2 times the area moved the energy by 0.02 eV on average (1%), and 0.19 at most. In 27 cases on nine crystalline faces, a slab half as thick again moved it by 0.01 eV on average (1%) and 0.08 at most, but on rutile TiO₂(110) the thickness moved it by up to 0.3 eV (12%).", "adsorption_energy_eV": {"r²SCAN+rVV10": -0.69, "rev-vdW-DF2": -0.67, "RPBE-D3": -0.68, "HSE06-D3": -0.76, "ωB97M-V": -0.81}, "agreement": "The 5 functionals agree on the sign. They span 0.14 eV, or 20% of r²SCAN+rVV10's value.", "log10_of_the_desorption_rate_per_s": {"about": "Only an estimate, which takes the binding energy for the barrier. Its prefactor of 1e16 per second is assumed, and could be off by two or three powers of ten. Each 0.1 eV of error in the energy is about another, and r²SCAN+rVV10 mostly binds too strongly, so the true rate is probably higher, and may lie outside the range. A reaction may come first.", "150 °C": {"r²SCAN+rVV10": 8, "range_over_the_functionals": [6, 8]}, "300 °C": {"r²SCAN+rVV10": 10, "range_over_the_functionals": [9, 10]}}, "in_r²SCAN+rVV10": {"geometry": {"about": "A bond here is a distance within 0.4 Å of the sum of two covalent radii, or 0.3 Å with H.", "binding": "No atom of it is within bonding distance of the surface, and it has no ordinary hydrogen bond.", "pair_that_comes_nearest_to_a_bond_ang": {"adsorbate H to surface B": 2.55}, "height_of_its_lowest_C_over_the_outermost_B_and_N_ang": 3.37, "its_most_changed_bonds_free_and_adsorbed_ang": {"Ru–C": [[2.188, 2.178], [2.188, 2.179], [2.178, 2.173], [2.177, 2.173]]}, "largest_move_in_the_slab_but_for_H_ang": {"N": 0.05}, "shortest_distance_to_its_periodic_images_ang": 4.79}, "parts_of_the_energy_eV": {"straining_the_slab": 0.0, "straining_the_adsorbate": 0.0, "between_its_periodic_images_without_the_slab": -0.01, "joining_the_two_in_those_shapes": -0.68}, "rVV10's_term_within_the_whole_eV": -0.48, "bader_charges_e": {"net_on_the_adsorbate's_atoms": -0.01}, "dipole_of_the_free_adsorbate_debye": 0.55, "shift_of_the_vacuum_level_on_adsorption_eV": 0.03, "structure": {"about": "In Å, from the slab's nearest atom, with z along the outward normal.", "cell_ang": [[12.503, 0.0, 0.0], [-6.251, 10.828, 0.0], [0.0, 0.0, 24.0]], "adsorbate": ["Ru -1.38 0.88 4.76", "C -2.29 2.45 3.56", "C -3.32 1.73 4.25", "C -4.48 1.04 3.62", "C -5.67 1.98 3.41", "C -3.08 1.90 5.65", "C -1.91 2.71 5.82", "C -1.42 3.05 4.52", "H -2.19 2.53 2.48", "H -4.17 0.61 2.67", "H -4.78 0.20 4.26", "H -6.02 2.38 4.36", "H -6.50 1.46 2.93", "H -5.38 2.82 2.77", "H -3.68 1.49 6.44", "H -1.47 3.01 6.76", "H -0.55 3.65 4.31", "C -1.08 -1.08 5.66", "C -1.32 -1.24 4.26", "C -2.40 -2.06 3.63", "C -1.98 -3.51 3.42", "C -0.26 -0.56 3.57", "C 0.61 0.02 4.54", "C 0.11 -0.30 5.83", "H -1.69 -1.47 6.45", "H -3.29 -2.02 4.26", "H -2.68 -1.61 2.67", "H -1.72 -3.98 4.37", "H -1.10 -3.57 2.78", "H -2.78 -4.09 2.96", "H -0.15 -0.51 2.50", "H 1.50 0.60 4.32", "H 0.55 0.00 6.77"], "nearest_atoms_of_the_slab": ["B 0.00 0.00 0.00", "B -1.25 2.16 0.01", "N -2.50 1.44 0.00", "N -1.25 -0.72 -0.01", "N -1.25 3.61 0.04", "B -5.00 0.00 0.03", "N 1.25 -0.72 0.02", "B -3.75 -2.17 0.03", "N -5.00 1.44 0.01", "B -2.50 -4.33 0.04", "B -3.75 2.16 0.01", "N -2.50 -2.89 0.02", "B -6.25 2.16 0.03", "N -6.25 3.61 0.03", "N -3.75 -0.72 0.02", "N 0.00 -2.89 0.03", "B -2.50 4.33 0.05", "B 0.00 -4.33 0.04", "N -7.50 1.44 0.04", "B -1.25 -2.17 0.01", "N -3.75 3.61 0.03", "B -2.50 0.00 0.00", "N -1.25 -5.05 0.04", "B -5.00 4.33 0.04", "N 0.00 1.44 0.01", "N -3.75 -5.05 0.06", "B 1.25 -2.17 0.04", "B -7.50 0.00 0.05"]}}, "orbital_levels_from_the_vacuum_eV": {"about": "A thin slab's edges differ from a thick crystal's, and may be those of either face. An empty level within 1.2 eV of the vacuum is left out.", "r²SCAN+rVV10": {"clean_slab_over_the_whole_zone": {"highest_filled": -6.03}, "free_adsorbate": {"highest_filled": -4.68}, "clean_slab_on_the_mesh": {"highest_filled": -6.44}, "with_the_adsorbate_on_the_mesh": {"highest_filled": -4.68, "shares_of_those_on_the_adsorbate": [1.0]}}, "HSE06": {"clean_slab_over_the_whole_zone": {"highest_filled": -6.57}, "free_adsorbate": {"highest_filled": -5.44}, "clean_slab_on_the_mesh": {"highest_filled": -7.0}, "with_the_adsorbate_on_the_mesh": {"highest_filled": -5.44, "shares_of_those_on_the_adsorbate": [1.0]}}}, "runs_below": "They are those on the slab with its adsorbate, and any that ran out of memory. The references' had like inputs, and are left out with their warnings. The first steps were stopped after six on purpose, which the DFT code can call a failure.", "run_times": ["run in the DFT code that needed more memory: 72 s on 8 vCPUs (AMD EPYC).", "relaxations with a learned potential, and not DFT (83 atoms): 41 s on one shared H100.", "search for poses with the learned potential PET-MAD-S 1.6.0 and D3, 2 runs (83 atoms): 1,337 to 1,453 s each on 16 vCPUs (AMD EPYC).", "r²SCAN+rVV10 first steps from several poses in the DFT code, 4 runs (83 atoms): 86 to 389 s each on 8 vCPUs (AMD EPYC, Intel Xeon).", "r²SCAN+rVV10 relaxation, 6 runs (83 atoms): 19 to 350 s each on 8 vCPUs (AMD EPYC, Intel Xeon).", "r²SCAN+rVV10 single point, 2 runs (83 atoms): 86 to 133 s each on 8 vCPUs (AMD EPYC).", "rev-vdW-DF2 and RPBE single points (83 atoms): 30 s on 8 vCPUs (Intel Xeon).", "HSE06 single point (83 atoms): 146 s on 8 vCPUs (AMD EPYC).", "ωB97M-V single point (83 atoms): 1,629 s on 8 vCPUs (Intel Xeon)."]}